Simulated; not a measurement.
{"material": "amorphous HfSiO₄", "defect": "Cr in place of Hf", "method": "These results are calculated by density functional theory, in the hybrid HSE06 unless a key names another functional. The film is modelled by 6 periodic cells, with no surface, which were chosen from 8 for a low energy, a wide gap and few dangling bonds. First the learned potential PET-MAD-S 1.6 quenched them from the melt at about 70 K/ps, with springs to keep hot anions from pairing. r²SCAN then aged each by keeping whichever of over 100 local disturbances lowered it, and r²SCAN+rVV10 relaxed it to zero stress. Plain r²SCAN then relaxed its atoms once more. Each site is a random Hf atom of a cell. The film only relaxes about the defect, and isn't melted or annealed with it, so an impurity that was there during growth may be bonded otherwise. Our plane-wave PAW DFT code relaxed each charge at fixed volume and spin, first in r²SCAN (500 eV) from distorted starts and from the neighbouring charges' structures, and then in HSE06 (450 eV) from the best of those, at Γ. Spin–orbit coupling and zero-point motion are left out. Charged cells have Kumagai and Oba's correction, and vertical levels that of Gake et al., both in our own code, with the film's dielectric constants from perturbation theory in r²SCAN, at Γ in one to three of its cells.", "known_error": "In our tests, mostly on vacancies, H and main-group guests in oxides and nitrides, a site's thermodynamic level in HSE06 moved by 0.05 eV in VASP at the same structures (root mean square), by 0.2 in a cell four times as large, and by 0.2 with 60% more starts, which moved a mean of six sites by 0.1. Most hardly moved, and a few by 1 eV or more. Those starts moved HSE06's vertical levels by 0.4 eV, and formation energies in both HSE06 and r²SCAN by 0.2, apart from two sites in Si₃N₄. Where we compared them, HSE06's gaps of such cells lay from about 1.5 eV under measured ones (SiO₂ and AlN) to about 1 over (Nb₂O₅), so whether a level near an edge is in a real film's gap isn't settled.", "check_against_measurements": "In HSE06, eleven vertical levels in amorphous oxides were 0.9 eV from measured absorption, photoemission and detrapping energies (root mean square), which misses our bar of 0.6, though an absorption also has the attraction that these leave out. The error in a change was 1.2 eV, against 2.1 for predicting none. HSE06's thermodynamic levels in two silicate glasses failed against redox potentials in melts: under 80% of pairs were in order, and changes were worse than predicting none. A melt compensates each charge and these cells don't, and the errors follow the defect's charge, by about 1 eV for each unit.", "definitions": "A level is the Fermi level at which two relaxed charges are equal in energy, whatever barrier lies between them. A vertical level keeps the atoms of its first charge, and has no attraction between electron and hole. Each method's edges are its own highest filled and lowest empty levels of the same cell with nothing added. They can be tail states, and they and the film's own traps can lie on the miscoordinated atoms that a fast quench leaves. U is the level at which a charge gains an electron less that at which it loses one. It is given only at sites where every carrier is on or beside the defect, and the spin on the Cr changes in both steps with no bond between anions made or broken, so its mean needn't be the difference of the mean levels. A carrier counts as spread if under about half of it lies in a sphere of 15 atoms' volume. So small a cell can't hold a shallow, hydrogen-like state. A state with no unpaired electron is spin-restricted. Each method has its own state of each charge, which is the lowest that it found, except that one with a spread carrier has to be 0.7 eV lower to count, and one with a carrier trapped elsewhere 0.5 eV. Charges that weren't tried can be lower, as the film itself can trap further carriers. A bond is any contact within 0.45 Å of the covalent radii's sum that no third atom bridges at over 80°. Formation energies have the Fermi level at the method's own valence edge, and exchange atoms with bcc Cr and hcp Hf. They leave out what the glass itself gained, where undoing the defect shows a gain. If the Cr held all the change, its formal valence would be the charge plus 4. An atom's spin or share is that in its Voronoi cell.", "charges_tried": ["+2", "+1", "0", "−1", "−2"], "site": "5 of 6", "place_angstrom": [10.35, 4.05, 7.98], "bonds_of_the_Hf_that_was_there_in_r2scan": "O at 1.94, O at 1.98, O at 2.08, O at 2.13, O at 2.15, O at 2.29 Å", "the_host_cells_atoms_by_number_of_bonds_in_r2scan": {"Hf": {"5": 5, "6": 9, "7": 4}, "O": {"2": 40, "3": 29, "4": 3}, "Si": {"4": 18}}, "structure_before_relaxing_made_from_the_r2scan_host": {"lattice_angstrom": [[11.917, 0.089, -0.048], [0.1, 10.959, -0.023], [-0.044, -0.022, 11.707]], "positions_angstrom": {"Hf1": [8.77, 1.28, 11.3], "Hf2": [3.52, 7.93, 1.06], "Hf3": [5.63, 10.28, 0.23], "Hf4": [7.26, 10.35, 9.0], "Hf5": [11.68, 1.98, 4.82], "Hf6": [3.83, 9.63, 4.35], "Hf7": [6.43, 8.06, 6.2], "Hf8": [4.87, 8.41, 9.19], "Hf9": [7.52, 6.52, 8.94], "Hf10": [10.15, 3.34, 2.2], "Hf11": [7.11, 8.44, 2.9], "Hf12": [7.24, 3.29, 9.19], "Hf13": [11.33, 5.19, 5.19], "Hf14": [0.29, 3.2, 10.49], "Hf15": [1.76, 10.79, 9.39], "Hf16": [8.92, 8.49, 11.28], "Hf17": [0.06, 0.48, 0.44], "O18": [3.36, 3.97, 8.41], "O19": [3.06, 6.53, 9.05], "O20": [10.43, 0.71, 10.25], "O21": [10.52, 1.32, 3.08], "O22": [12.01, 10.23, 8.63], "O23": [5.75, 6.94, 8.07], "O24": [9.33, 9.65, 9.22], "O25": [10.73, 4.71, 10.14], "O26": [1.11, 6.04, 4.98], "O27": [8.04, 8.33, 4.79], "O28": [8.25, 10.84, 2.82], "O29": [1.53, 7.56, 7.08], "O30": [10.36, 8.79, 5.96], "O31": [9.82, 6.41, 4.9], "O32": [5.85, 2.89, 10.71], "O33": [8.52, 4.91, 8.46], "O34": [10.9, 3.3, 6.06], "O35": [6.68, 6.6, 2.67], "O36": [0.69, 7.6, 9.62], "O37": [2.1, 0.93, 7.92], "O38": [6.04, 6.36, 5.38], "O39": [10.88, 8.17, 11.49], "O40": [10.05, 0.55, 7.5], "O41": [5.52, 9.01, 1.8], "O42": [1.62, 1.9, 5.44], "O43": [7.21, 8.32, 9.88], "O44": [6.12, 0.85, 1.35], "O45": [4.07, 4.96, 10.86], "O46": [11.17, 2.48, 0.46], "O47": [8.79, 6.39, 10.75], "O48": [5.72, 9.12, 4.58], "O49": [7.51, 0.25, 7.24], "O50": [1.34, 0.48, 1.91], "O51": [11.59, 3.72, 3.56], "O52": [8.39, 8.41, 1.4], "O53": [8.7, 1.75, 5.4], "O54": [8.72, 2.66, 7.79], "O55": [5.89, 9.38, 7.68], "O56": [8.45, 2.06, 1.49], "O57": [3.17, 10.62, 5.87], "O58": [5.26, 4.59, 3.55], "O59": [1.71, 7.49, 0.34], "O60": [3.64, 10.64, 0.53], "O61": [10.53, 9.63, 3.43], "O62": [11.61, 11.06, 5.31], "O63": [3.98, 2.03, 6.62], "O64": [7.8, 10.4, 11.31], "O65": [11.17, 5.58, 7.12], "O66": [5.84, 3.29, 7.88], "O67": [8.3, 7.44, 7.07], "O68": [1.64, 4.57, 10.28], "O69": [4.63, 8.21, 11.17], "O70": [11.74, 2.81, 8.69], "O71": [3.7, 0.37, 3.22], "O72": [0.91, 9.76, 11.18], "O73": [3.19, 7.84, 5.03], "O74": [5.96, 4.7, 0.99], "O75": [5.39, 10.35, 9.91], "O76": [4.39, 4.5, 6.05], "O77": [10.21, 10.81, 1.0], "O78": [7.63, 1.3, 9.68], "O79": [8.87, 3.71, 3.67], "O80": [2.84, 9.01, 8.9], "O81": [6.82, 2.05, 3.62], "O82": [2.78, 9.19, 2.49], "O83": [6.51, 5.19, 10.09], "O84": [8.66, 3.46, 10.85], "O85": [9.91, 4.9, 1.0], "O86": [6.94, 3.88, 5.46], "O87": [0.75, 8.63, 4.77], "O88": [1.23, 1.33, 10.74], "O89": [4.13, 6.35, 1.94], "Si90": [8.7, 1.27, 6.96], "Si91": [7.29, 1.24, 2.34], "Si92": [7.84, 2.89, 4.58], "Si93": [0.51, 8.15, 11.15], "Si94": [2.66, 1.13, 6.41], "Si95": [5.55, 4.38, 11.16], "Si96": [5.65, 4.84, 5.11], "Si97": [10.5, 10.73, 8.84], "Si98": [9.23, 7.66, 5.71], "Si99": [9.9, 10.86, 2.62], "Si100": [9.46, 4.92, 11.15], "Si101": [11.31, 9.56, 4.89], "Si102": [1.93, 7.63, 8.61], "Si103": [4.38, 3.44, 7.26], "Si104": [5.5, 5.56, 2.29], "Si105": [2.92, 10.8, 1.99], "Si106": [3.04, 4.97, 9.63], "Si107": [1.69, 7.47, 5.45], "Cr108": [10.35, 4.05, 7.98]}}, "gap_in_hse06_ev": 5.92, "gap_in_r2scan_ev": 4.71, "levels": [{"charges": "+2/+1", "above_valence_edge_in_hse06_ev": 0.1, "below_conduction_edge_in_hse06_ev": 5.82, "above_valence_edge_in_r2scan_ev": -0.11}, {"charges": "+1/0", "above_valence_edge_in_hse06_ev": 1.44, "below_conduction_edge_in_hse06_ev": 4.48, "above_valence_edge_in_r2scan_ev": 1.06}, {"charges": "0/−1", "above_valence_edge_in_hse06_ev": 3.04, "below_conduction_edge_in_hse06_ev": 2.88, "above_valence_edge_in_r2scan_ev": 2.55}, {"charges": "−1/−2", "above_valence_edge_in_hse06_ev": 5.33, "below_conduction_edge_in_hse06_ev": 0.59, "above_valence_edge_in_r2scan_ev": 4.63}], "vertical_levels": [{"from_charge": "+2", "to_charge": "+1", "above_valence_edge_in_hse06_ev": 1.31, "below_conduction_edge_in_hse06_ev": 4.61}, {"from_charge": "+1", "to_charge": "0", "above_valence_edge_in_hse06_ev": 2.76, "below_conduction_edge_in_hse06_ev": 3.16}, {"from_charge": "0", "to_charge": "+1", "above_valence_edge_in_hse06_ev": 0.26, "below_conduction_edge_in_hse06_ev": 5.66}, {"from_charge": "0", "to_charge": "−1", "above_valence_edge_in_hse06_ev": 4.46, "below_conduction_edge_in_hse06_ev": 1.46}, {"from_charge": "−1", "to_charge": "0", "above_valence_edge_in_hse06_ev": 1.7, "below_conduction_edge_in_hse06_ev": 4.22}, {"from_charge": "−1", "to_charge": "−2", "above_valence_edge_in_hse06_ev": 6.5, "below_conduction_edge_in_hse06_ev": -0.58, "notes_on_hse06": ["Here it lies within the conduction band."]}, {"from_charge": "−2", "to_charge": "−1", "above_valence_edge_in_hse06_ev": 3.89, "below_conduction_edge_in_hse06_ev": 2.03}], "u_by_charge_in_hse06_ev": {"+1": 1.34, "0": 1.6, "−1": 2.29}, "states_in_hse06": [{"charge": "+2", "unpaired_electrons": 0, "lowest_of_the_charges_tried_at_fermi_levels": "below 0.10 eV", "formation_energy_in_r2scan_ev": 3.96, "correction_included_in_hse06_ev": 0.39, "bonds_of_the_added_Cr": "O at 1.60, O at 1.60, O at 1.71, O at 1.86, O at 1.93 Å", "other_minima": [{"uncorrected_energy_over_this_in_hse06_ev": -0.23, "unpaired_electrons": 2, "carriers": "some trapped elsewhere in the film"}], "unpaired_electrons_tried_in_either_method": [0, 2], "starts": {"HSE06": 2, "r²SCAN": 13}, "largest_force_ev_per_angstrom": 0.042, "relaxed_positions_of_atoms_that_moved_over_0.15_angstrom": {"Hf5": [11.5, 1.88, 4.91], "Hf14": [0.2, 3.37, 10.62], "O25": [10.94, 4.98, 10.81], "O26": [1.11, 5.94, 5.17], "O33": [8.8, 4.88, 8.48], "O34": [10.75, 3.36, 6.16], "O37": [1.96, 1.03, 7.92], "O40": [10.08, 0.7, 7.55], "O42": [1.43, 1.95, 5.48], "O46": [11.28, 2.58, 0.58], "O54": [8.69, 2.79, 7.61], "O57": [3.0, 10.66, 5.86], "O65": [10.96, 5.37, 7.31], "O70": [11.01, 3.27, 8.81], "O85": [9.53, 4.92, 1.23], "O87": [0.66, 8.47, 4.75], "O88": [1.08, 1.43, 10.61], "Si100": [9.42, 4.97, 11.33], "Cr108": [10.12, 4.08, 7.75]}}, {"charge": "+1", "unpaired_electrons": 1, "carriers": "on or beside the defect", "lowest_of_the_charges_tried_at_fermi_levels": "above 0.10 eV and below 1.44 eV", "formation_energy_in_r2scan_ev": 3.84, "correction_included_in_hse06_ev": 0.02, "bonds_of_the_added_Cr": "O at 1.61, O at 1.70, O at 1.83, O at 1.86, O at 1.89 Å", "atoms_with_most_spin": [{"atom": "Cr108", "spin": 1.03}], "unpaired_electrons_tried_in_either_method": [1], "starts": {"HSE06": 1, "r²SCAN": 9}, "largest_force_ev_per_angstrom": 0.024, "relaxed_positions_of_atoms_that_moved_over_0.15_angstrom": {"Hf14": [0.18, 3.37, 10.59], "O25": [10.97, 5.0, 10.83], "O26": [1.05, 5.97, 5.16], "O33": [8.72, 4.85, 8.46], "O46": [11.27, 2.58, 0.56], "O54": [8.65, 2.73, 7.59], "O65": [10.78, 5.39, 7.16], "O70": [11.1, 3.25, 8.77], "O85": [9.53, 4.92, 1.23], "O88": [1.09, 1.42, 10.62], "Si100": [9.44, 4.98, 11.33], "Cr108": [10.11, 3.93, 7.69]}}, {"charge": "0", "unpaired_electrons": 2, "carriers": "on or beside the defect", "lowest_of_the_charges_tried_at_fermi_levels": "above 1.44 eV and below 3.04 eV", "formation_energy_in_r2scan_ev": 4.91, "bonds_of_the_added_Cr": "O at 1.71, O at 1.72, O at 1.88, O at 1.94, O at 1.98 Å", "atoms_with_most_spin": [{"atom": "Cr108", "spin": 1.91}], "unpaired_electrons_tried_in_either_method": [0, 2], "starts": {"HSE06": 1, "r²SCAN": 12}, "largest_force_ev_per_angstrom": 0.035, "relaxed_positions_of_atoms_that_moved_over_0.15_angstrom": {"Hf13": [11.22, 5.11, 5.08], "Hf14": [0.12, 3.34, 10.46], "O25": [10.97, 5.01, 10.84], "O26": [1.0, 5.97, 5.12], "O33": [8.67, 4.89, 8.56], "O54": [8.64, 2.76, 7.56], "O65": [10.7, 5.43, 7.02], "O70": [11.22, 3.18, 8.7], "O78": [7.78, 1.35, 9.61], "O79": [8.96, 3.71, 3.8], "O85": [9.54, 4.93, 1.25], "O88": [1.11, 1.4, 10.62], "Si100": [9.46, 5.0, 11.35], "Cr108": [10.1, 3.95, 7.64]}}, {"charge": "−1", "unpaired_electrons": 3, "carriers": "on or beside the defect", "lowest_of_the_charges_tried_at_fermi_levels": "above 3.04 eV and below 5.33 eV", "formation_energy_in_r2scan_ev": 7.46, "correction_included_in_hse06_ev": 0.35, "bonds_of_the_added_Cr": "O at 1.84, O at 1.84, O at 1.96, O at 1.98, O at 2.00 Å", "atoms_with_most_spin": [{"atom": "Cr108", "spin": 2.75}], "unpaired_electrons_tried_in_either_method": [1, 3], "starts": {"HSE06": 2, "r²SCAN": 19}, "largest_force_ev_per_angstrom": 0.026, "relaxed_positions_of_atoms_that_moved_over_0.15_angstrom": {"Hf14": [0.1, 3.34, 10.41], "O25": [10.97, 5.0, 10.86], "O46": [11.0, 2.44, 0.43], "O54": [8.6, 2.68, 7.66], "O65": [10.99, 5.51, 7.04], "O68": [1.61, 4.52, 10.1], "O70": [11.16, 3.07, 8.76], "O85": [9.51, 4.93, 1.26], "O88": [1.11, 1.39, 10.63], "Si100": [9.45, 5.01, 11.35], "Cr108": [10.09, 4.0, 7.59]}}, {"charge": "−2", "unpaired_electrons": 4, "carriers": "on or beside the defect", "lowest_of_the_charges_tried_at_fermi_levels": "above 5.33 eV", "formation_energy_in_r2scan_ev": 12.09, "correction_included_in_hse06_ev": 1.1, "bonds_of_the_added_Cr": "O at 1.97, O at 2.01, O at 2.03, O at 2.08, O at 2.10 Å", "atoms_with_most_spin": [{"atom": "Cr108", "spin": 3.6}], "unpaired_electrons_tried_in_either_method": [0, 2, 4], "starts": {"HSE06": 1, "r²SCAN": 16}, "largest_force_ev_per_angstrom": 0.037, "relaxed_positions_of_atoms_that_moved_over_0.15_angstrom": {"Hf1": [8.88, 1.41, 11.3], "Hf5": [11.86, 1.98, 4.68], "Hf14": [0.14, 3.31, 10.41], "O25": [10.94, 4.99, 10.78], "O34": [11.07, 3.19, 5.92], "O42": [1.8, 1.87, 5.35], "O46": [10.96, 2.4, 0.41], "O51": [11.67, 3.67, 3.41], "O54": [8.58, 2.66, 7.68], "O68": [1.62, 4.57, 10.13], "O70": [11.35, 2.87, 8.78], "O85": [9.55, 4.93, 1.23], "Si100": [9.46, 5.01, 11.33], "Cr108": [10.09, 4.01, 7.59]}}]}